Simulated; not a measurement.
{"formula": "Sc2CoRu3", "space_group": "R-3m", "property": "relaxed structure and formation energy", "method": {"name": "r²SCAN", "program": "dft", "known_error": "On magnetic metals in our tests, it missed measured formation enthalpies by 0.08 eV per atom and volumes by 2% on average. Its competing phases and elements may have used any of our builds. Put on one zero, their energies agreed within 0.13 meV per atom in nine of ten, but about one magnetic run in fifty ended in another state."}, "notes": ["A learned potential took the relaxation's first steps, and DFT finished it. No distortion of lower symmetry was looked for, except any that an order of spins or orbitals brings, so the crystal may be unstable against one.", "The hull is built from a list of measured and predicted phases of these elements, in the same method. Most of those were relaxed by a learned potential and then loosely by DFT, which in a few left the potential's cell as it was.", "In our tests the cohesive energies of 22 transition metals missed by 0.4 eV per atom on average, and a compound carries its elements' errors in proportion.", "The states at the Fermi level are averaged over about 0.1 eV.", "The formation energy is relative to hcp Sc (ferromagnetic in r²SCAN, unlike the real metal; the moments lower that metal by about 40 meV per Sc atom), ferromagnetic fcc Co (lower in r²SCAN than its usual form) and hcp Ru.", "Our list of phases has no other structure of this formula, so none was compared.", "r²SCAN puts the magnetic metals Cr, Fe and Co too low in energy beside many of their compounds, so one that has been made can seem unstable, most of all where that element is among its competing phases. In our tests, the formation energies of CoSb, Co₂P, Zr₂Co, HfCo₂, FeGe, FeSi and Cr₃Si lay about 0.1 to 0.2 eV per atom above measured ones, but those of Pt's alloys with Cr or Fe (CrPt₃, FePt, FePt₃ and Fe₃Pt) lay about as far below.", "r²SCAN can give a metal moments that are too large, or that the real one lacks, and can choose the wrong order."], "values": {"formation_energy_eV_per_atom": -0.357, "energy_above_hull_meV_per_atom": 31, "cohesive_energy_eV_per_atom": 5.64, "band_gap_eV": 0.0, "states_at_fermi_level_per_eV_per_atom": 0.63, "unenhanced_sommerfeld_coefficient_mJ_per_K2_per_mol_of_atoms": 1.48, "density_g_per_cm3": 8.05, "volume_Å3_per_atom": 15.55, "magnetic_order": "ferromagnetic", "kind_of_order_is_decided_in_this_method": true, "net_moment_μB_per_formula_unit": 0.92, "dimensions_of_bonding": 3, "is_polar": false, "nearest_neighbours_Å": {"Co–Ru": 2.53, "Sc–Ru": 2.96}, "neighbours": {"Sc": "9 Ru (3 at 2.96 and 6 at 2.99 Å), 3 Co at 3.01 Å and 4 Sc (1 at 3.07 and 3 at 3.13 Å)", "Co": "6 Ru at 2.53 Å and 6 Sc at 3.01 Å [icosahedron]", "Ru": "2 Co at 2.53 Å, 4 Ru at 2.56 Å and 6 Sc (2 at 2.96 and 4 at 2.99 Å) [icosahedron]"}, "lowest_mixture_of_other_formulas": [{"formula": "ScRu2", "space_group": "P6_3/mmc", "share_of_atoms": 0.5, "formation_energy_eV_per_atom": -0.404, "structure_is_from": "the Materials Project"}, {"formula": "ScRu", "space_group": "Pm-3m", "share_of_atoms": 0.333, "formation_energy_eV_per_atom": -0.559, "structure_is_from": "the Materials Project"}, {"formula": "Co", "share_of_atoms": 0.167}], "energy_above_that_mixture_meV_per_atom": 31}, "structure": {"cell": {"a": 5.13, "c": 12.277}, "sites": [["Sc", "6c", 0, 0, 0.3751], ["Co", "3a", 0, 0, 0], ["Ru", "9d", 0.5, 0, 0.5]], "relaxed_in": "r²SCAN", "before_relaxation": {"source": "a calculated one from the Alexandria database", "space_group": "R-3m", "cell": {"a": 5.143, "c": 12.384}, "sites": [["Sc", "6c", 0, 0, 0.3752], ["Co", "3a", 0, 0, 0], ["Ru", "9d", 0.5, 0, 0.5]]}}, "run_times": {"relaxation_and_ground_state": ["The learned potential PET-OMat, first guess at the structure, which DFT may not use (6 atoms): 15 s on 4 vCPUs (AMD EPYC).", "r²SCAN single point, 8 runs: from 4 s (6 atoms, 7×7×7 k-mesh, light settings) to 16 s (6 atoms, 1,024 k-points, spin-polarised) on 4 vCPUs (AMD EPYC), summing to 72 s.", "r²SCAN single point, 5 runs (spin-polarised): from 15 s (12 atoms, 216 k-points, light settings) to 97 s (24 atoms, 256 k-points) on 16 vCPUs, summing to 3.4 min.", "r²SCAN relaxation, 3 runs (spin-polarised): from 11 s (6 atoms, 432 k-points, 4 steps) to 83 s (24 atoms, 120 k-points, 4 steps) on 16 vCPUs (Intel Xeon), summing to 2.7 min.", "r²SCAN single point with band energies (6 atoms, 1,024 k-points, bands at 247 k-points, spin-polarised): 27 s on 16 vCPUs (Intel Xeon).", "Together these used 1.9 vCPU-hours."]}}